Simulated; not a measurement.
{"material": "amorphous SiO₂/largely crystalline HfO₂ with an oxide layer of 50% Po and 50% Th", "family": "dipole layers between amorphous silica and largely crystalline hafnia", "design": {"dopant": "Th", "codopant": "Po", "share": 50}, "added_cations_1e14_per_cm2": {"Po": 3.63, "Th": 3.63}, "method": "Learned potentials made this structure. NEP89 quenched the two films, and PET-MAD relaxed them, and then, with every mass set to 25 u, melted the middle of the stack at 5000 K, held it at 3200 K for 4.5 ps, cooled it to 1400 K in 9 ps and then to 100 K, and relaxed it. r²SCAN at 500 eV (PAW, Γ point, dipole correction) then relaxed it for up to 12 steps, towards 0.12 eV/Å. Atoms tagged 0 stayed where the potentials put them, and those tagged 2 moved as one body. The undoped stacks' and crystalline oxides' values were calculated beforehand in the DFT code, with the same PAW files. A threshold shift is the vacuum step of a blank, which is the same stack with a layer of HfO₂, less this stack's.", "check_against_measurements": "This method missed its check: for six elements, differences between mean shifts were 0.32 V off, where 0.25 was allowed and predicting no change gives 0.44. That supports a large change's direction, and not its size. The other quantities are unchecked. No measured shift was compared for Po. No measured shift was compared for Th.", "limits": "There is no silicon channel, gate metal or fixed charge, and the layer was put at the interface by hand. The potentials have no explicit long-range electrostatics. PET-MAD's energies favour large dipoles more than r²SCAN's do, so it probably exaggerates differences between layers. The slab's free faces can set its gap. The melt's height is fixed by an assumed volume for each oxide, which the added thickness mostly repeats.", "note": "This is one small glass. Its step scatters from glass to glass by 0.6 to 1.2 V, depending on the layer, so only the mean of many is a prediction. A state's shares are as the DFT code divides it among the atoms, and another division would give other shares.", "zero_of_the_shifts": "The blank only adds HfO₂ to HfO₂, which should shift nothing, yet its vacuum step lies 0.26 ± 0.05 V from that of the stack with no layer, for an unknown cause. So the zero of these shifts is unsure by about that much, and those from the blank were mostly more negative than the measured ones.", "threshold_shift_of_all_cells_V": {"mean": -0.834, "standard_error": 0.07, "cells": 127, "mean_from_the_stack_with_no_layer": -0.569}, "r2SCAN": {"vacuum_step_hafnia_less_silica_eV": -1.164, "slab_gap_eV": 3.571, "highest_filled_state_shares": {"Si": 0.03, "O": 0.9, "Hf": 0.01, "Po": 0.06, "Th": 0.01}, "lowest_empty_state_shares": {"Si": 0.03, "O": 0.48, "Hf": 0.03, "Po": 0.43, "Th": 0.03}, "threshold_shift_V": -0.463, "largest_force_left_eV_per_angstrom": 0.342, "dopants": {"Po": {"effective_coordination_number": 4.31, "oxygen_bond_angstrom": 2.147, "share_of_its_oxygens_on_Si": 0.53, "share_of_its_oxygens_on_Hf": 0.42}, "Th": {"effective_coordination_number": 6.26, "oxygen_bond_angstrom": 2.376, "share_of_its_oxygens_on_Si": 0.25, "share_of_its_oxygens_on_Hf": 0.71}}, "Si_O_Si_bridges": 41, "oxygens_on_one_Si": 14, "O_O_bonds": 0}, "structure_from_the_learned_potentials": {"cell_angstrom": [10.5, 10.5, 30.0], "elements": "Si Si O O Si O O Si O Si Si Si O O O O Si Si O O O O Si O O O O O Si O Si O O O O O Si O Si O Si O O O O O O O O O Si O Si Si Si Si O Si O O O O O Si Si O O O O O O Si O O O O O O Hf O O O O O Hf O O Hf O Hf O O Hf O O O Hf Hf O Hf Hf O O Hf O O O O Hf Hf O Hf Hf Hf O O O O Hf O O O O O O O Hf O Hf Hf O O Hf O O O O Hf Hf Hf O Hf O O O O Po O Th O Th O Po O Th O Th O O O O Po O O O Po O O", "tags": "100111101110010111010010101001011010100111000111111010001110000100111010112212212112222221111121121222211212222121211112221111112122212121211122111111111111111111111111", "positions_angstrom": [[6.018, 2.306, 11.714], [10.06, 7.42, 6.519], [2.42, 7.739, 7.658], [3.637, 7.648, 9.784], [2.098, 0.888, 15.7], [0.831, 3.343, 9.819], [6.522, 3.507, 10.784], [6.4, 3.985, 7.066], [6.878, 0.968, 11.234], [3.182, 1.676, 11.906], [10.432, 0.922, 13.368], [7.18, 6.887, 6.213], [9.618, 8.591, 7.571], [4.516, 2.144, 11.125], [2.889, 2.609, 8.582], [0.246, 10.092, 12.43], [10.348, 3.381, 11.089], [7.548, 4.368, 9.91], [6.654, 5.325, 6.123], [8.948, 3.728, 10.371], [2.307, 5.9, 5.862], [6.117, 7.909, 5.482], [3.75, 6.237, 10.59], [0.992, 3.598, 7.056], [4.279, 4.816, 9.999], [8.722, 7.001, 5.653], [2.352, 5.906, 11.284], [6.251, 1.048, 8.63], [8.091, 9.01, 7.936], [5.344, 7.116, 15.129], [3.432, 8.661, 8.508], [2.219, 0.96, 10.789], [0.893, 9.34, 10.086], [0.709, 1.144, 8.503], [0.357, 7.445, 11.98], [4.889, 4.062, 7.635], [1.101, 6.021, 12.285], [2.571, 5.163, 8.336], [4.986, 8.916, 6.107], [2.583, 8.704, 12.088], [1.613, 0.174, 9.495], [2.91, 10.031, 16.089], [0.806, 8.001, 5.615], [0.138, 6.085, 7.28], [6.625, 2.439, 6.484], [9.099, 0.301, 14.099], [7.695, 9.532, 9.445], [1.582, 5.884, 13.823], [10.216, 2.083, 12.1], [7.299, 5.88, 10.511], [6.571, 6.369, 11.898], [2.778, 10.134, 8.5], [0.99, 8.924, 11.673], [1.266, 2.675, 8.391], [3.678, 4.028, 8.702], [6.469, 0.862, 7.005], [0.125, 4.712, 12.021], [8.712, 10.066, 15.514], [1.309, 0.809, 14.282], [7.447, 4.266, 8.265], [7.717, 10.283, 6.949], [4.834, 8.659, 7.714], [3.55, 8.438, 5.421], [6.521, 0.07, 9.924], [1.484, 5.181, 7.11], [7.299, 7.582, 7.699], [7.192, 9.442, 15.341], [5.145, 9.756, 10.401], [3.263, 5.837, 18.567], [5.354, 0.035, 6.08], [4.941, 6.634, 11.662], [2.321, 7.546, 6.043], [4.98, 8.095, 20.494], [7.759, 4.272, 20.836], [3.649, 4.378, 24.528], [6.094, 7.873, 24.576], [7.714, 1.026, 20.825], [6.414, 6.121, 22.764], [7.531, 0.873, 23.044], [7.936, 6.188, 18.826], [3.693, 6.118, 22.568], [2.488, 7.264, 16.52], [5.447, 7.713, 17.613], [8.948, 9.62, 22.567], [7.531, 4.372, 23.05], [8.902, 7.873, 24.525], [3.648, 0.874, 24.519], [2.282, 7.87, 23.046], [6.089, 0.868, 24.569], [9.651, 2.431, 16.699], [2.433, 0.828, 20.899], [2.523, 2.403, 18.906], [9.092, 9.659, 20.375], [10.109, 2.594, 14.604], [8.895, 0.875, 24.52], [9.608, 8.73, 15.851], [4.212, 6.299, 16.629], [10.196, 6.121, 24.153], [10.232, 8.025, 20.507], [2.282, 4.372, 23.05], [4.947, 9.619, 24.147], [6.413, 2.623, 22.762], [1.168, 9.622, 22.766], [6.714, 4.426, 18.944], [10.26, 0.919, 20.666], [6.093, 4.368, 24.579], [4.976, 0.759, 20.657], [8.941, 2.626, 22.568], [4.945, 6.119, 24.155], [2.279, 0.873, 23.048], [3.692, 2.629, 22.569], [9.346, 6.277, 20.366], [7.534, 7.87, 23.049], [3.754, 2.463, 20.478], [1.163, 6.12, 22.758], [10.33, 4.439, 20.46], [3.686, 4.662, 15.434], [10.345, 2.542, 18.663], [9.115, 2.693, 20.398], [8.9, 4.378, 24.525], [3.695, 9.618, 22.563], [1.162, 2.621, 22.758], [2.548, 7.847, 20.93], [5.375, 2.923, 19.408], [5.734, 4.688, 17.12], [2.847, 4.388, 20.851], [1.096, 0.832, 19.119], [7.824, 3.292, 15.7], [10.194, 9.62, 24.155], [3.781, 6.293, 20.471], [0.844, 7.869, 24.575], [0.838, 0.873, 24.577], [4.944, 2.621, 24.154], [7.393, 9.601, 19.094], [0.842, 4.369, 24.576], [2.513, 2.89, 12.679], [3.651, 7.872, 24.518], [3.629, 9.605, 20.362], [10.193, 2.622, 24.152], [6.55, 7.706, 19.343], [10.148, 9.907, 18.631], [6.387, 0.994, 19.206], [6.418, 9.62, 22.756], [8.941, 6.123, 22.567], [2.22, 9.622, 18.869], [5.626, 5.78, 19.919], [5.004, 9.721, 16.587], [8.722, 0.716, 16.636], [7.48, 7.223, 14.704], [7.842, 2.651, 18.663], [0.805, 8.247, 17.515], [3.835, 0.506, 12.914], [4.533, 9.185, 12.305], [7.065, 7.793, 12.514], [5.416, 2.993, 15.585], [7.794, 7.808, 20.959], [1.384, 4.454, 18.687], [3.188, 2.105, 15.586], [6.13, 2.557, 13.322], [0.712, 3.97, 16.568], [0.952, 1.11, 16.85], [1.882, 3.939, 14.625], [5.792, 1.221, 16.929], [4.815, 10.117, 18.574], [6.801, 5.386, 13.182], [8.514, 3.84, 13.816], [0.169, 6.358, 18.588], [9.052, 5.577, 14.671]]}, "structure_after_r2SCAN": {"cell_angstrom": [10.5, 10.5, 30.0], "elements": "Si Si O O Si O O Si O Si Si Si O O O O Si Si O O O O Si O O O O O Si O Si O O O O O Si O Si O Si O O O O O O O O O Si O Si Si Si Si O Si O O O O O Si Si O O O O O O Si O O O O O O Hf O O O O O Hf O O Hf O Hf O O Hf O O O Hf Hf O Hf Hf O O Hf O O O O Hf Hf O Hf Hf Hf O O O O Hf O O O O O O O Hf O Hf Hf O O Hf O O O O Hf Hf Hf O Hf O O O O Po O Th O Th O Po O Th O Th O O O O Po O O O Po O O", "tags": "100111101110010111010010101001011010100111000111111010001110000100111010112212212112222221111121121222211212222121211112221111112122212121211122111111111111111111111111", "positions_angstrom": [[5.978, 2.18, 11.555], [10.06, 7.42, 6.519], [2.42, 7.739, 7.658], [3.608, 7.646, 9.775], [1.84, 1.332, 15.284], [0.755, 3.422, 9.732], [6.512, 3.341, 10.597], [6.4, 3.985, 7.066], [6.88, 0.857, 11.208], [3.16, 1.678, 11.852], [10.22, 0.924, 12.932], [7.18, 6.887, 6.213], [9.618, 8.591, 7.571], [4.493, 1.948, 10.958], [2.889, 2.609, 8.582], [-0.038, 9.978, 12.275], [10.256, 3.482, 10.966], [7.419, 4.43, 9.901], [6.654, 5.325, 6.123], [8.91, 4.087, 10.351], [2.307, 5.9, 5.862], [6.117, 7.909, 5.482], [3.585, 6.208, 10.513], [0.992, 3.598, 7.056], [4.242, 4.799, 10.017], [8.722, 7.001, 5.653], [2.101, 5.897, 10.989], [6.251, 1.048, 8.63], [8.091, 9.01, 7.936], [4.611, 8.064, 14.404], [3.432, 8.661, 8.508], [2.109, 0.929, 10.81], [0.795, 9.351, 9.94], [0.709, 1.144, 8.503], [0.064, 7.418, 11.623], [4.889, 4.062, 7.635], [0.935, 6.128, 12.058], [2.571, 5.163, 8.336], [4.986, 8.916, 6.107], [2.302, 8.662, 12.056], [1.6, 0.169, 9.466], [2.546, 10.454, 15.734], [0.806, 8.001, 5.615], [0.138, 6.085, 7.28], [6.625, 2.439, 6.484], [8.85, 0.699, 13.748], [7.689, 9.503, 9.434], [1.453, 6.19, 13.573], [10.044, 2.102, 11.795], [6.982, 5.82, 10.697], [6.184, 6.358, 12.032], [2.778, 10.134, 8.5], [0.785, 8.872, 11.49], [1.266, 2.675, 8.391], [3.678, 4.028, 8.702], [6.469, 0.862, 7.005], [0.109, 4.687, 12.037], [8.327, 10.542, 15.153], [1.027, 1.182, 13.872], [7.447, 4.266, 8.265], [7.717, 10.283, 6.949], [4.834, 8.659, 7.714], [3.55, 8.438, 5.421], [6.444, -0.021, 9.893], [1.484, 5.181, 7.11], [7.299, 7.582, 7.699], [6.826, 9.905, 14.931], [5.107, 9.682, 10.347], [2.988, 6.722, 17.954], [5.354, 0.035, 6.08], [4.582, 6.578, 11.762], [2.321, 7.546, 6.043], [4.769, 8.869, 19.909], [7.542, 5.148, 20.106], [3.42, 5.196, 23.87], [5.865, 8.69, 23.918], [7.489, 1.84, 20.151], [6.185, 6.938, 22.106], [7.302, 1.69, 22.386], [7.653, 7.073, 18.047], [3.464, 6.935, 21.91], [1.95, 7.866, 15.893], [5.276, 8.413, 16.784], [8.719, 10.438, 21.909], [7.302, 5.189, 22.392], [8.673, 8.69, 23.867], [3.419, 1.691, 23.861], [2.053, 8.687, 22.388], [5.86, 1.686, 23.911], [9.298, 2.988, 16.299], [2.263, 1.661, 20.282], [2.337, 3.19, 18.282], [8.848, 10.479, 19.752], [9.853, 3.279, 14.315], [8.666, 1.692, 23.862], [9.148, 9.213, 15.641], [3.67, 7.057, 15.976], [9.967, 6.938, 23.495], [9.982, 8.799, 19.666], [2.054, 5.189, 22.392], [4.718, 10.436, 23.489], [6.184, 3.44, 22.104], [0.939, 10.439, 22.108], [6.504, 5.263, 18.221], [10.048, 1.716, 20.147], [5.864, 5.185, 23.921], [4.774, 1.594, 19.932], [8.712, 3.443, 21.91], [4.716, 6.936, 23.497], [2.05, 1.69, 22.39], [3.463, 3.446, 21.911], [9.046, 7.023, 19.677], [7.305, 8.688, 22.391], [3.591, 3.288, 19.817], [0.934, 6.937, 22.101], [10.106, 5.224, 19.903], [3.305, 5.169, 15.264], [10.164, 3.303, 18.158], [8.895, 3.484, 19.802], [8.671, 5.196, 23.867], [3.466, 10.436, 21.905], [0.933, 3.438, 22.1], [2.326, 8.646, 20.275], [5.167, 3.769, 18.647], [5.738, 5.701, 16.289], [2.65, 5.195, 20.184], [0.9, 1.632, 18.608], [7.564, 3.85, 15.298], [9.966, 10.437, 23.497], [3.586, 7.106, 19.852], [0.615, 8.686, 23.917], [0.609, 1.69, 23.919], [4.715, 3.438, 23.496], [7.206, 10.402, 18.44], [0.614, 5.186, 23.918], [2.658, 3.04, 12.496], [3.422, 8.689, 23.86], [3.437, 10.405, 19.74], [9.964, 3.439, 23.494], [6.273, 8.57, 18.67], [9.91, 10.801, 18.074], [6.176, 1.762, 18.487], [6.189, 10.437, 22.098], [8.712, 6.94, 21.909], [1.988, 10.428, 18.344], [5.399, 6.595, 19.185], [4.717, 10.46, 15.939], [8.343, 1.288, 16.17], [7.026, 7.527, 14.9], [7.686, 3.449, 17.985], [0.497, 8.969, 17.197], [3.707, 0.486, 12.916], [4.287, 9.081, 12.321], [6.721, 7.762, 12.618], [5.166, 3.671, 14.975], [7.551, 8.588, 20.272], [1.156, 5.208, 18.14], [2.987, 2.488, 15.187], [6.026, 2.594, 13.114], [0.472, 4.624, 16.083], [0.685, 1.753, 16.356], [1.571, 4.249, 14.351], [5.573, 1.947, 16.404], [4.687, 10.667, 17.967], [6.211, 5.379, 13.36], [8.322, 4.373, 13.494], [-0.181, 6.973, 17.981], [8.707, 6.163, 14.274]]}, "run_times": ["melt and quench of 2 cells with the learned potential PET-MAD, 64 runs (168 atoms): 4,283 to 6,099 s each on 4 vCPUs (AMD EPYC).", "r²SCAN relaxation, 128 runs (168 atoms): 510 to 3,477 s each on 16 vCPUs (AMD EPYC, Intel Xeon).", "HSE06 single point, 4 runs (168 atoms): 760 to 1,526 s each on 16 vCPUs (AMD EPYC, Intel Xeon)."]}